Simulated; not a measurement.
{"formula": "Sr2ZnMoO6", "space_group": "I4/m", "property": "electronic permittivity and Born charges", "method": {"name": "HSE06 perturbation theory, with the ions held, on the structure from r²SCAN", "program": "dft", "known_error": "In our tests of HSE06 on 19 crystals without moments, the electronic permittivity was typically 2% from the measured one, and at worst 35% too low."}, "notes": ["The indices and the reflectance, at normal incidence, hold well below the gap and above the vibrations, and the polarisability is by Clausius and Mossotti's relation. A single permittivity is a mean over directions, and the single index and the reflectance follow from the mean electronic permittivity. The principal indices are listed lowest first, and the birefringence is their spread.", "Tensors have x along a and y in the plane of a and b, and a Born tensor is that of the atom at its site's listed position, with a row for each direction of the field. An element's sites are numbered in the structure's order.", "The structure's stability wasn't tested in HSE06.", "The remaining notes are on the crystal's structure and ground state.", "The gap in r²SCAN is typically 20 to 30% too narrow, by our tests."], "values": {"electronic_permittivity": 4.47, "refractive_index": 2.12, "principal_refractive_indices": [2.114, 2.114, 2.118], "birefringence": 0.004, "reflectance_below_the_gap": 0.128, "electronic_polarisability_Å3_per_formula_unit": 15.9, "electronic_permittivity_tensor": [[4.47, 0, 0], [0, 4.47, 0], [0, 0, 4.49]], "born_charges_e": [{"site": "Sr", "mean": 2.56, "tensor": [[2.51, -0.09, 0], [0.09, 2.51, 0], [0, 0, 2.66]]}, {"site": "Zn", "mean": 3.22, "tensor": [[3.21, 0.3, 0], [-0.3, 3.21, 0], [0, 0, 3.23]]}, {"site": "Mo", "mean": 7.49, "tensor": [[7.52, -0.02, 0], [0.02, 7.52, 0], [0, 0, 7.44]]}, {"site": "O1", "mean": -2.63, "tensor": [[-1.79, -0.06, 0], [0.06, -1.79, 0], [0, 0, -4.3]]}, {"site": "O2", "mean": -2.64, "tensor": [[-3.49, -1.21, 0], [-1.21, -2.59, 0], [0, 0, -1.85]]}]}, "structure": {"cell": {"a": 5.562, "c": 8.019}, "sites": [["Sr", "4d", 0, 0.5, 0.25], ["Zn", "2a", 0, 0, 0], ["Mo", "2b", 0, 0, 0.5], ["O", "4e", 0, 0, 0.2607], ["O", "8h", 0.2189, 0.302, 0]], "relaxed_in": "r²SCAN", "starting_structure": "a measured one from the Crystallography Open Database"}, "ground_state": {"method": "r²SCAN", "program": "dft", "energy_above_hull_meV_per_atom": 3, "magnetic_order": "none"}, "run_times": {"this_property": ["HSE06 single point (10 atoms, 4×4×4 k-mesh): 12 s on 16 vCPUs (AMD EPYC).", "HSE06 DFPT permittivity and Born charges with their ground state (10 atoms, 4×4×4 k-mesh): 2.9 min on 16 vCPUs (AMD EPYC).", "Together these used 49 vCPU-minutes."]}}